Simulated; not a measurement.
{"material": "amorphous Hf₆₁Ti₁₇Nb₁₂Ta₁₀ oxide", "family": "amorphous high-κ oxides", "design": {"base": "Hf", "second": "Nb", "second_percent": 12, "third": "Ti", "third_percent": 17, "fourth": "Ta", "fourth_percent": 10, "nitrogen": 0}, "nominal_atomic_percent": {"Hf": 19.61, "Nb": 3.86, "O": 67.85, "Ta": 3.22, "Ti": 5.47}, "method": "One cell of this glass, which learned potentials quenched from the melt and DFT then relaxed. One cell's values scatter about the glass's. Springs kept the hot anions from pairing. So fast a quench leaves more disorder than a real glass has, and the composition may really crystallise or unmix. VASP then calculated the cells in r²SCAN+rVV10 at one k-point, without spin. A cell counts as relaxed if no force is over 0.15 eV/Å. A learned potential proposes how the ions follow a strain or a field, and directions in which it slides are pinned. That can leave one cell's modulus a fifth too high. The moduli are Voigt's averages, an upper bound. Neighbours are counted within 1.32 times the cation's usual distance to its three nearest anions, and their means are over the cations. The mean bond length averages each kind of bond's median. The formation energy is from the elements' crystals and molecules, whose runs had their own cutoff and k-meshes, with no correction. The electrons' responses are plain r²SCAN's. The spectrum is of independent electrons on a finer mesh, with the empty bands raised by HSE06's shift. Tauc's line is fitted where α is 30,000 to 200,000 per cm, and no gap is given where it ends well below the cells' lowest transitions. The index is at 633 nm, from ε∞ in a finite field, with that spectrum's dispersion.", "check_against_measurements": {"summary": "Against measurements on dense films and bulk glasses of oxides and oxynitrides, this method's mean error, and its root-mean-square error in a change, were: density 1% low and 5% (45 cases); Young's modulus 18% low and 21% (29 cases); index 1% high and 3% (34 cases); dielectric constant κ 3% low and 37% (76 cases); Tauc gap 13% low and 23% (31 cases, and 1 with no value). Over amorphous materials of all sorts, they were 1% high and 2% for 50 bond lengths, and 1% high and 13% for 53 coordination numbers. No formation energy or thermal conductivity was compared.", "properties": {"density": {"bar": "met", "least_change_taken_as_resolved": "12%"}, "Young's modulus": {"bar": "missed, with an error in a change of 21% (23% among films), against a bar of 11% and 64% for predicting no change", "least_change_taken_as_resolved": "26%"}, "refractive index": {"bar": "missed, with an error in a change of 4.1% among films, against a bar of 3.5% and 19% for predicting no change", "least_change_taken_as_resolved": "7%"}, "dielectric constant κ": {"bar": "missed, with an error in a change of 37% (45% among films), against a bar of 15% and 90% for predicting no change", "least_change_taken_as_resolved": "57%"}, "Tauc gap": {"bar": "missed, with an error in a change of 23%, against a bar of 9% and 39% for predicting no change", "least_change_taken_as_resolved": "26%"}, "mean bond length": {"bar": "missed, with an error in a change of 2.7% among films, against a bar of 2% and 22% for predicting no change", "least_change_taken_as_resolved": "4%"}, "mean coordination number": {"bar": "missed, with an error in a change of 13% (15% among films), against a bar of 10% and 69% for predicting no change", "least_change_taken_as_resolved": "17%"}}}, "atoms_in_the_cell": {"Hf": 20, "Nb": 3, "O": 67, "Ta": 3, "Ti": 6}, "density_g_per_cm3": 7.565, "youngs_modulus_gpa": 122.365, "mean_coordination": 5.969, "mean_bond_length_angstrom": 2.043, "formation_energy_ev_per_atom": -3.492, "static_dielectric_constant": 17.758, "refractive_index": 2.126, "tauc_gap_ev": 4.53, "bulk_modulus_gpa": 120.368, "shear_modulus_gpa": 45.982, "electronic_dielectric_constant": 4.353, "hse06_gap_between_levels_at_gamma_ev": 4.541, "failures": [], "structure_from_the_learned_potential": {"cubic_cell_side_angstrom": 10.832, "positions_angstrom": {"Hf": [[6.511, 8.886, 3.451], [3.388, 8.908, 4.3], [1.127, 6.926, 1.789], [6.888, 1.589, 2.069], [5.391, 4.397, 4.403], [5.641, 1.171, 4.96], [6.955, 4.926, 0.942], [7.781, 10.547, 10.374], [8.923, 5.374, 9.101], [2.459, 9.342, 7.406], [2.717, 6.528, 9.802], [0.036, 6.914, 6.847], [5.805, 7.269, 9.623], [4.347, 6.607, 2.178], [7.323, 6.637, 6.077], [0.154, 8.457, 9.81], [5.824, 2.643, 9.664], [9.232, 5.749, 3.493], [10.251, 2.032, 0.024], [6.122, 9.442, 6.982]], "Nb": [[0.042, 10.096, 5.126], [10.244, 2.262, 3.602], [2.36, 0.822, 9.792]], "O": [[9.926, 7.098, 1.988], [9.71, 7.304, 8.568], [5.808, 5.217, 2.626], [4.973, 8.78, 1.945], [3.231, 10.604, 0.306], [3.513, 4.194, 5.738], [2.917, 8.057, 5.959], [2.48, 4.769, 8.755], [7.459, 5.16, 4.617], [7.205, 4.365, 9.755], [9.188, 10.517, 6.031], [9.567, 0.704, 9.193], [9.7, 3.926, 4.682], [3.779, 1.628, 5.366], [3.975, 8.11, 10.341], [6.52, 3.019, 5.652], [1.537, 2.936, 4.314], [1.645, 7.579, 8.368], [5.49, 5.666, 6.119], [7.882, 6.645, 10.684], [9.386, 6.768, 5.458], [8.565, 4.636, 2.016], [0.378, 8.919, 3.765], [5.589, 2.57, 3.404], [0.321, 8.941, 6.651], [7.154, 8.531, 5.391], [8.87, 2.437, 6.978], [2.02, 10.429, 5.543], [4.398, 9.476, 7.918], [0.617, 5.49, 3.249], [7.701, 9.476, 1.731], [7.725, 9.864, 8.31], [6.684, 7.522, 7.791], [6.141, 3.069, 0.814], [5.116, 3.645, 8.084], [1.171, 2.348, 9.679], [1.342, 3.02, 7.066], [1.436, 9.927, 9.227], [8.441, 1.961, 3.456], [5.37, 6.134, 0.392], [10.586, 5.107, 7.833], [10.679, 0.391, 3.157], [4.353, 6.376, 8.517], [10.647, 2.805, 1.908], [9.274, 9.089, 10.673], [2.628, 10.373, 2.977], [0.716, 6.651, 10.55], [7.649, 7.237, 2.844], [6.448, 0.131, 3.399], [2.425, 0.729, 7.726], [0.196, 1.262, 5.4], [4.991, 9.952, 5.144], [3.534, 5.112, 3.454], [7.106, 1.334, 9.071], [10.031, 3.862, 9.91], [0.959, 8.816, 0.969], [5.989, 0.411, 0.581], [8.064, 5.073, 7.252], [2.636, 7.581, 2.926], [8.5, 1.294, 0.748], [2.761, 5.958, 0.944], [6.709, 0.544, 6.574], [0.892, 0.689, 0.587], [5.002, 7.549, 3.969], [1.377, 5.818, 5.855], [3.942, 1.814, 9.729], [6.316, 9.072, 10.247]], "Ta": [[1.984, 4.75, 4.482], [2.04, 1.62, 6.001], [8.512, 0.645, 7.545]], "Ti": [[4.225, 4.918, 7.323], [1.145, 10.317, 2.075], [8.197, 3.727, 5.906], [4.776, 9.696, 0.407], [0.91, 3.876, 8.561], [8.477, 7.916, 1.215]]}}, "structure_relaxed_by_dft": {"cubic_cell_side_angstrom": 10.807, "positions_angstrom": {"Hf": [[6.516, 8.861, 3.437], [3.402, 8.863, 4.367], [1.098, 6.97, 1.835], [6.877, 1.569, 2.061], [5.376, 4.387, 4.384], [5.622, 1.159, 4.956], [6.899, 4.925, 0.931], [7.762, 10.521, 10.357], [8.867, 5.401, 9.043], [2.468, 9.334, 7.431], [2.702, 6.515, 9.799], [0.068, 6.957, 6.781], [5.777, 7.276, 9.594], [4.312, 6.602, 2.165], [7.308, 6.614, 6.053], [0.138, 8.47, 9.743], [5.822, 2.659, 9.628], [9.214, 5.693, 3.474], [10.197, 2.098, 10.775], [6.126, 9.427, 6.982]], "Nb": [[0.019, 9.991, 5.149], [10.275, 2.136, 3.57], [2.325, 0.878, 9.741]], "O": [[9.871, 7.029, 1.942], [9.689, 7.313, 8.528], [5.772, 5.228, 2.61], [5.023, 8.705, 1.895], [3.134, 10.622, 0.439], [3.522, 4.173, 5.691], [2.891, 8.0, 6.025], [2.437, 4.774, 8.739], [7.432, 5.139, 4.595], [7.154, 4.376, 9.705], [9.153, 10.454, 6.027], [9.564, 0.687, 9.188], [9.653, 3.836, 4.603], [3.755, 1.611, 5.324], [3.925, 8.131, 10.329], [6.518, 3.0, 5.642], [1.536, 2.881, 4.238], [1.648, 7.566, 8.374], [5.472, 5.653, 6.103], [7.816, 6.642, 10.629], [9.35, 6.681, 5.463], [8.493, 4.575, 2.018], [0.155, 8.561, 4.088], [5.623, 2.572, 3.399], [0.325, 9.016, 6.835], [7.149, 8.512, 5.373], [8.883, 2.447, 7.0], [2.004, 10.359, 5.52], [4.421, 9.478, 7.97], [0.607, 5.472, 3.242], [7.716, 9.483, 1.744], [7.707, 9.844, 8.318], [6.673, 7.505, 7.774], [6.125, 3.058, 0.804], [5.061, 3.644, 8.058], [1.095, 2.352, 9.491], [1.357, 3.074, 6.943], [1.52, 9.907, 9.281], [8.488, 1.745, 3.432], [5.291, 6.111, 0.357], [10.529, 5.154, 7.763], [0.169, 0.277, 3.136], [4.328, 6.374, 8.495], [10.62, 2.754, 1.883], [9.246, 9.067, 10.646], [2.822, 10.327, 3.029], [0.709, 6.737, 10.563], [7.622, 7.207, 2.815], [6.37, 0.112, 3.382], [2.377, 0.742, 7.689], [0.142, 1.255, 5.393], [4.981, 9.925, 5.211], [3.51, 5.103, 3.432], [7.107, 1.35, 9.048], [9.99, 3.917, 9.862], [0.944, 8.899, 1.068], [5.964, 0.403, 0.593], [8.012, 5.038, 7.222], [2.619, 7.588, 2.968], [8.471, 1.318, 0.713], [2.708, 5.983, 0.974], [6.72, 0.554, 6.561], [0.956, 0.868, 0.499], [5.002, 7.544, 3.968], [1.382, 5.795, 5.839], [3.945, 1.786, 9.728], [6.282, 9.067, 10.248]], "Ta": [[1.976, 4.706, 4.466], [1.998, 1.594, 5.937], [8.505, 0.649, 7.536]], "Ti": [[4.193, 4.931, 7.287], [1.505, 10.45, 1.864], [8.193, 3.695, 5.88], [4.726, 9.687, 0.422], [0.877, 3.91, 8.444], [8.444, 7.904, 1.203]]}}, "run_times": ["melt and quench on the learned potential PET-MAD-S 1.6 (with VASP's single points, to correct its pressure), 6 runs (99 to 103 atoms): 6,605 to 9,745 s each on 4 vCPUs (AMD EPYC).", "r²SCAN+rVV10 relaxation in VASP, 6 runs (99 to 103 atoms): 577 to 2,029 s each on 16 vCPUs (AMD EPYC).", "r²SCAN response to a field in VASP, 4 runs (99 to 103 atoms): 1,761 to 3,151 s each on 16 vCPUs (AMD EPYC, Intel Xeon).", "r²SCAN+rVV10 force constants in VASP, 4 runs (99 to 103 atoms): 647 to 3,408 s each on 16 vCPUs (AMD EPYC, Intel Xeon).", "r²SCAN+rVV10 elastic constants in VASP, 6 runs (99 to 103 atoms): 1,061 to 3,036 s each on 16 vCPUs (AMD EPYC).", "HSE06 levels in VASP, 4 runs (99 to 103 atoms): 232 to 411 s each on 16 vCPUs (AMD EPYC).", "r²SCAN optical spectrum in VASP, 4 runs (99 to 103 atoms): 620 to 3,071 s each on 16 vCPUs (AMD EPYC)."]}